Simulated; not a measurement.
{"formula": "SmCu4Ag", "space_group": "F-43m", "property": "Bader charges", "method": {"name": "r²SCAN, with Bader's analysis of the density", "program": "our DFT code", "known_error": "In our tests on ten compounds of lanthanides with 4f in the core, our DFT code's charge on the lanthanide was 0.03 to 0.08 e higher than VASP's, and no other element's differed by more."}, "notes": ["A Bader charge is not an oxidation state: in a salt it's usually smaller, and in an alloy it also counts how the atoms share the space.", "Our own script averages the atoms' charges, and gives any maximum of the density on a bond between two like atoms of a non-metal or metalloid to those atoms.", "Electrons between the atoms, as in an electride, count as an atom's unless the density has a maximum there.", "The remaining notes are on the crystal's structure and ground state.", "Sm is calculated as trivalent, with its 4f electrons held in the core, so their moment and levels are left out. Its PAW file is pslibrary's, regenerated with an added f projector that was set by agreement with VASP."], "structure": {"cell": {"a": 7.137}, "sites": [["Sm", "4a", 0, 0, 0], ["Cu", "16e", 0.6234, 0.6234, 0.6234], ["Ag", "4c", 0.25, 0.25, 0.25]], "relaxed_in": "r²SCAN", "starting_structure": "a calculated one from the Materials Project"}, "values": {"mean_charges_e": {"Sm": 1.48, "Cu": -0.27, "Ag": -0.39}, "mean_basin_volumes_Å3": {"Sm": 16.8, "Cu": 13.8, "Ag": 19.0}}, "ground_state": {"method": "r²SCAN", "program": "our DFT code", "energy_above_hull_meV_per_atom": 0, "magnetic_order_without_4f_moments": "none"}, "run_times": {"this_property": ["Our DFT code, r²SCAN single point with Bader charges (6 atoms, 1,024 k-points): 12 s on 4 vCPUs (AMD EPYC)."]}}